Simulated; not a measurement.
{"material": "amorphous SiO₂/largely crystalline HfO₂ with an oxide layer of 50% Dy and 50% Li", "family": "dipole layers between amorphous silica and largely crystalline hafnia", "design": {"dopant": "Li", "codopant": "Dy", "share": 50}, "added_cations_1e14_per_cm2": {"Dy": 3.63, "Li": 3.63}, "method": "Learned potentials made this structure. NEP89 quenched the two films, and PET-MAD relaxed them, and then, with every mass set to 25 u, melted the middle of the stack at 5000 K, held it at 3200 K for 4.5 ps, cooled it to 1400 K in 9 ps and then to 100 K, and relaxed it. r²SCAN in our DFT code at 500 eV (PAW, Γ point, dipole correction) then relaxed it for up to 12 steps, towards 0.12 eV/Å. Atoms tagged 0 stayed where the potentials put them, and those tagged 2 moved as one body. The undoped stacks' and crystalline oxides' values were calculated beforehand in our DFT code, with the same PAW files. A threshold shift is the vacuum step of a blank, which is the same stack with a layer of HfO₂, less this stack's. The learned potential is poor for open 4f shells, so it melted Y in place of Dy, and only the DFT relaxation tells the two apart. There Dy is trivalent, with its 4f electrons held in the core, so their levels are left out of the gap.", "check_against_measurements": "This method missed its check: for six elements, differences between mean shifts were 0.32 V off, where 0.25 was allowed and predicting no change gives 0.44. That supports a large change's direction, and not its size. The other quantities are unchecked. Measured with Dy alone, in other stacks: about −0.25 V from a 1 nm cap, of which an unknown share reached the interface (Van Elshocht et al., Journal of Vacuum Science and Technology B 27, 209, 2009). No measured shift was compared for Li.", "limits": "There is no silicon channel, gate metal or fixed charge, and the layer was put at the interface by hand. The potentials have no explicit long-range electrostatics. PET-MAD's energies favour large dipoles more than r²SCAN's do, so it probably exaggerates differences between layers. The slab's free faces can set its gap. The melt's height is fixed by an assumed volume for each oxide, which the added thickness mostly repeats.", "note": "This is one small glass. Its step scatters from glass to glass by 0.6 to 1.2 V, depending on the layer, so only the mean of many is a prediction. A state's shares are as our DFT code divides it among the atoms, and another division would give other shares.", "caution": "Some of these results are doubtful; see the notes after them.", "zero_of_the_shifts": "The blank only adds HfO₂ to HfO₂, which should shift nothing, yet its vacuum step lies 0.26 ± 0.05 V from that of the stack with no layer, for an unknown cause. So the zero of these shifts is unsure by about that much, and those from the blank were mostly more negative than the measured ones.", "threshold_shift_of_all_cells_V": {"mean": -0.614, "standard_error": 0.071, "cells": 128, "mean_from_the_stack_with_no_layer": -0.349}, "r2SCAN": {"vacuum_step_hafnia_less_silica_eV": -0.829, "slab_gap_eV": 4.16, "highest_filled_state_shares": {"Si": 0.0, "O": 0.95, "Hf": 0.04, "Dy": 0.01, "Li": 0.0}, "lowest_empty_state_shares": {"Si": 0.03, "O": 0.51, "Hf": 0.4, "Dy": 0.02, "Li": 0.05}, "threshold_shift_V": -0.787, "largest_force_left_eV_per_angstrom": 0.061, "dopants": {"Dy": {"effective_coordination_number": 5.54, "oxygen_bond_angstrom": 2.245, "share_of_its_oxygens_on_Si": 0.33, "share_of_its_oxygens_on_Hf": 0.71}, "Li": {"effective_coordination_number": 3.31, "oxygen_bond_angstrom": 1.954, "share_of_its_oxygens_on_Si": 0.33, "share_of_its_oxygens_on_Hf": 0.83}}, "Si_O_Si_bridges": 41, "oxygens_on_one_Si": 12, "O_O_bonds": 0}, "structure_from_the_learned_potentials": {"cell_angstrom": [10.5, 10.5, 28.0], "elements": "Si O Si O O O O O O Si O O O O Si Si O Si O Si O O O O Si O Si Si O O Si O O Si Si Si O O O Si O Si O O O Si Si Si Si O O O O O O O O O O O Si Si O O Si O O Si O O O O Hf O O O O O O O O O O O Hf Hf Hf O Hf O O O O O Hf Hf O O Hf O Hf O O O Hf O O O O Hf Hf O O Hf O O O O Hf Hf O O Hf Hf O O Hf O O Hf O O O Hf Hf O O O Hf O Hf O Hf O O Dy O Li O O Li Dy Li O Dy O Li Dy O O", "tags": "1110101011001010111000011000011000001001101011011110011011100010000111001111212221121112122211122121222212112221222121112112111221111221122122221111111111111111", "positions_angstrom": [[7.28, 5.696, 13.842], [10.474, 0.922, 10.175], [2.508, 1.001, 13.325], [9.895, 1.526, 6.054], [4.516, 3.843, 15.54], [2.95, 8.216, 5.331], [6.962, 4.315, 14.713], [3.954, 6.67, 8.756], [5.14, 3.769, 12.88], [10.329, 0.677, 11.783], [7.539, 0.433, 5.285], [5.524, 9.154, 5.256], [9.739, 5.831, 10.708], [8.316, 4.594, 7.697], [6.832, 8.872, 10.746], [4.426, 3.384, 8.579], [2.13, 1.592, 14.711], [6.954, 5.298, 8.337], [2.046, 4.278, 12.349], [0.412, 2.685, 6.596], [1.203, 8.597, 7.243], [1.874, 0.763, 8.221], [1.94, 2.366, 6.18], [6.343, 6.747, 7.787], [8.184, 6.086, 11.021], [10.326, 4.081, 6.031], [7.068, 9.426, 5.726], [8.041, 10.284, 8.326], [0.317, 2.795, 8.225], [5.615, 8.359, 9.801], [2.098, 2.906, 11.683], [9.375, 7.399, 7.277], [2.1, 6.208, 6.826], [9.219, 7.242, 5.659], [4.06, 9.236, 5.986], [2.875, 1.327, 7.031], [1.191, 1.592, 12.357], [3.12, 4.274, 8.251], [8.546, 5.795, 5.334], [5.62, 3.383, 14.44], [6.29, 9.365, 12.187], [1.636, 7.568, 6.053], [7.89, 7.677, 11.062], [5.764, 4.244, 8.226], [7.246, 5.446, 9.9], [5.032, 2.63, 11.692], [8.265, 1.59, 6.162], [5.124, 7.718, 8.398], [0.53, 6.719, 10.344], [4.57, 3.154, 10.221], [7.636, 10.013, 9.866], [0.289, 7.352, 5.126], [3.415, 0.221, 5.987], [0.038, 8.063, 9.566], [1.352, 7.098, 11.658], [9.588, 9.929, 7.99], [8.557, 6.162, 14.726], [2.91, 9.97, 13.126], [9.074, 1.293, 12.485], [7.849, 1.303, 7.741], [10.303, 8.498, 8.04], [2.657, 5.803, 8.3], [1.462, 5.876, 9.353], [7.112, 9.356, 7.358], [8.732, 4.411, 6.153], [4.313, 8.902, 7.537], [8.168, 8.371, 5.125], [0.982, 1.712, 9.196], [0.226, 9.714, 12.247], [6.153, 1.564, 11.706], [4.19, 2.051, 7.677], [7.878, 3.098, 5.66], [1.483, 8.39, 13.112], [5.954, 5.685, 17.265], [0.926, 6.078, 19.232], [2.465, 8.83, 17.144], [0.862, 4.354, 22.874], [9.869, 0.967, 17.142], [4.364, 4.354, 22.874], [0.863, 9.603, 22.875], [9.615, 1.945, 20.865], [4.269, 0.806, 19.238], [6.059, 6.695, 13.832], [7.863, 9.602, 22.874], [4.233, 10.061, 17.313], [4.171, 4.843, 17.357], [6.339, 7.246, 18.628], [4.365, 9.603, 22.874], [2.649, 7.449, 18.75], [6.114, 9.92, 21.055], [6.112, 1.947, 20.865], [9.615, 9.92, 21.054], [4.627, 8.473, 18.507], [7.653, 3.238, 18.212], [0.846, 4.831, 17.643], [2.613, 8.452, 22.445], [4.36, 7.163, 22.812], [4.492, 3.276, 18.583], [9.614, 3.203, 22.447], [4.866, 9.441, 15.603], [4.364, 5.788, 21.344], [7.866, 4.353, 22.875], [7.866, 7.161, 22.815], [4.365, 1.913, 22.821], [9.523, 7.526, 18.785], [2.613, 4.672, 21.056], [0.764, 3.356, 19.065], [3.038, 7.335, 13.881], [9.615, 4.667, 21.052], [6.114, 3.202, 22.448], [9.615, 8.452, 22.446], [5.982, 0.715, 17.306], [0.864, 7.161, 22.818], [4.365, 0.541, 21.349], [2.608, 7.198, 20.861], [4.212, 6.016, 19.176], [0.865, 1.912, 22.82], [9.821, 8.91, 17.181], [9.1, 7.935, 15.491], [0.915, 10.064, 17.711], [2.616, 1.95, 20.866], [6.03, 1.855, 14.547], [9.51, 2.297, 18.62], [2.614, 3.204, 22.449], [0.924, 0.841, 19.249], [2.531, 6.144, 17.115], [2.589, 2.214, 18.79], [6.115, 4.67, 21.056], [6.115, 7.196, 20.863], [6.126, 2.02, 18.791], [7.988, 6.013, 19.148], [7.525, 7.668, 16.892], [9.888, 3.631, 16.899], [7.865, 0.538, 21.347], [0.863, 5.79, 21.345], [0.876, 8.597, 19.115], [0.481, 8.046, 14.748], [7.864, 1.911, 22.817], [0.865, 0.54, 21.348], [7.827, 8.656, 19.099], [7.866, 5.787, 21.345], [9.617, 7.195, 20.863], [6.114, 8.453, 22.444], [2.615, 9.924, 21.057], [7.815, 5.312, 12.376], [4.881, 8.45, 13.778], [9.908, 6.307, 17.108], [3.187, 2.461, 15.85], [2.585, 0.884, 17.247], [2.4, 3.578, 17.168], [0.324, 2.146, 15.778], [8.038, 5.032, 16.846], [2.216, 7.47, 15.702], [1.942, 2.615, 10.135], [7.863, 10.064, 17.295], [3.469, 1.966, 12.244], [3.036, 5.641, 12.964], [7.269, 0.576, 13.327], [7.931, 0.912, 19.194], [8.157, 9.589, 14.961]]}, "structure_after_r2SCAN": {"cell_angstrom": [10.5, 10.5, 28.0], "elements": "Si O Si O O O O O O Si O O O O Si Si O Si O Si O O O O Si O Si Si O O Si O O Si Si Si O O O Si O Si O O O Si Si Si Si O O O O O O O O O O O Si Si O O Si O O Si O O O O Hf O O O O O O O O O O O Hf Hf Hf O Hf O O O O O Hf Hf O O Hf O Hf O O O Hf O O O O Hf Hf O O Hf O O O O Hf Hf O O Hf Hf O O Hf O O Hf O O O Hf Hf O O O Hf O Hf O Hf O O Dy O Li O O Li Dy Li O Dy O Li Dy O O", "tags": "1110101011001010111000011000011000001001101011011110011011100010000111001111212221121112122211122121222212112221222121112112111221111221122122221111111111111111", "positions_angstrom": [[7.467, 5.882, 13.892], [10.456, 0.986, 10.181], [2.473, 1.206, 13.368], [9.895, 1.526, 6.054], [4.714, 4.096, 15.483], [2.95, 8.216, 5.331], [7.167, 4.486, 14.719], [3.954, 6.67, 8.756], [5.302, 3.874, 12.838], [10.29, 0.788, 11.792], [7.539, 0.433, 5.285], [5.524, 9.154, 5.256], [9.771, 5.857, 10.683], [8.316, 4.594, 7.697], [6.851, 8.899, 10.724], [4.426, 3.384, 8.579], [2.099, 1.825, 14.747], [6.959, 5.288, 8.362], [1.894, 4.425, 12.183], [0.412, 2.685, 6.596], [1.203, 8.597, 7.243], [1.874, 0.763, 8.221], [1.94, 2.366, 6.18], [6.355, 6.75, 7.827], [8.22, 6.12, 10.996], [10.326, 4.081, 6.031], [7.068, 9.426, 5.726], [8.041, 10.284, 8.326], [0.317, 2.795, 8.225], [5.602, 8.388, 9.812], [2.057, 3.013, 11.633], [9.375, 7.399, 7.277], [2.1, 6.208, 6.826], [9.219, 7.242, 5.659], [4.06, 9.236, 5.986], [2.875, 1.327, 7.031], [1.154, 1.725, 12.362], [3.12, 4.274, 8.251], [8.546, 5.795, 5.334], [5.812, 3.582, 14.407], [6.368, 9.375, 12.182], [1.636, 7.568, 6.053], [7.925, 7.707, 10.954], [5.764, 4.244, 8.226], [7.271, 5.405, 9.926], [5.035, 2.7, 11.718], [8.265, 1.59, 6.162], [5.124, 7.722, 8.413], [0.557, 6.757, 10.352], [4.588, 3.183, 10.224], [7.626, 10.056, 9.859], [0.289, 7.352, 5.126], [3.415, 0.221, 5.987], [0.06, 8.09, 9.566], [1.377, 7.186, 11.661], [9.588, 9.929, 7.99], [8.762, 6.387, 14.723], [2.899, 10.189, 13.157], [9.016, 1.406, 12.457], [7.849, 1.303, 7.741], [10.303, 8.498, 8.04], [2.657, 5.803, 8.3], [1.49, 5.901, 9.375], [7.112, 9.356, 7.358], [8.732, 4.411, 6.153], [4.313, 8.902, 7.537], [8.168, 8.371, 5.125], [0.99, 1.72, 9.194], [0.2, 9.826, 12.249], [6.015, 1.503, 11.778], [4.19, 2.051, 7.677], [7.878, 3.098, 5.66], [1.567, 8.58, 13.057], [6.3, 5.941, 17.229], [1.286, 6.378, 19.188], [2.812, 9.09, 17.052], [1.24, 4.655, 22.832], [10.19, 1.21, 17.123], [4.741, 4.656, 22.832], [1.24, 9.904, 22.833], [9.992, 2.246, 20.823], [4.635, 1.086, 19.192], [6.24, 6.871, 13.931], [8.241, 9.903, 22.832], [4.601, 10.334, 17.179], [4.516, 5.106, 17.302], [6.689, 7.515, 18.593], [4.742, 9.904, 22.832], [3.024, 7.731, 18.683], [6.492, 10.221, 21.013], [6.489, 2.248, 20.823], [9.992, 10.221, 21.012], [4.995, 8.752, 18.384], [8.006, 3.487, 18.194], [1.184, 5.083, 17.634], [2.99, 8.754, 22.403], [4.738, 7.464, 22.77], [4.877, 3.55, 18.524], [9.992, 3.504, 22.405], [5.151, 9.79, 15.402], [4.742, 6.089, 21.302], [8.243, 4.655, 22.833], [8.244, 7.462, 22.773], [4.742, 2.214, 22.78], [9.914, 7.789, 18.753], [2.991, 4.973, 21.014], [1.106, 3.645, 19.065], [3.124, 7.488, 13.747], [9.992, 4.968, 21.01], [6.492, 3.504, 22.406], [9.992, 8.753, 22.404], [6.35, 0.945, 17.27], [1.241, 7.462, 22.777], [4.743, 0.842, 21.307], [2.985, 7.5, 20.819], [4.575, 6.314, 19.128], [1.242, 2.213, 22.778], [10.177, 9.144, 17.127], [9.318, 8.178, 15.483], [1.273, 10.33, 17.641], [2.993, 2.251, 20.825], [6.197, 2.058, 14.582], [9.875, 2.557, 18.603], [2.991, 3.506, 22.407], [1.298, 1.122, 19.184], [2.871, 6.408, 17.072], [2.969, 2.47, 18.75], [6.492, 4.972, 21.015], [6.492, 7.497, 20.821], [6.476, 2.27, 18.755], [8.35, 6.281, 19.093], [7.793, 7.981, 16.867], [10.23, 3.871, 16.886], [8.242, 0.839, 21.305], [1.241, 6.091, 21.303], [1.261, 8.9, 19.062], [0.692, 8.249, 14.73], [8.241, 2.212, 22.775], [1.243, 0.841, 21.306], [8.219, 8.912, 19.071], [8.244, 6.088, 21.303], [9.994, 7.497, 20.821], [6.491, 8.754, 22.403], [2.992, 10.225, 21.016], [7.907, 5.453, 12.41], [4.984, 8.532, 13.741], [10.218, 6.547, 17.084], [3.323, 2.715, 15.797], [2.981, 1.155, 17.185], [2.744, 3.846, 17.189], [0.414, 2.392, 15.72], [8.372, 5.257, 16.865], [2.382, 7.667, 15.646], [2.0, 2.585, 10.109], [8.245, 10.332, 17.306], [3.427, 2.196, 12.318], [2.681, 5.956, 12.645], [7.267, 0.633, 13.393], [8.295, 1.182, 19.172], [8.435, 9.852, 14.962]]}, "notes_on_the_results": {"known_limit": "Where our DFT code holds a lanthanide's 4f shell in the core, it uses pslibrary's PAW files with an added f projector. That projector was set by agreement with VASP, so a repeat in VASP isn't wholly independent. "}, "run_times": ["melt and quench of 2 cells with the learned potential PET-MAD, 64 runs (160 atoms): 2,082 to 7,195 s each on 4 vCPUs (AMD EPYC, Intel Xeon).", "r²SCAN relaxation in our DFT code, 128 runs (160 atoms): 103 to 866 s each on 16 vCPUs (AMD EPYC, Intel Xeon).", "HSE06 single point in our DFT code, 4 runs (160 atoms): 633 to 886 s each on 16 vCPUs (AMD EPYC, Intel Xeon)."]}